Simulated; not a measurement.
{"formula": "YNpO4(OH)2", "space_group": "P-1", "property": "electric field gradients and quadrupole couplings", "method": {"name": "r²SCAN", "program": "dft", "known_error": "In our tests on 74 crystals, 83 quadrupole couplings of various elements lay typically 10% from the measured ones, and within 25% four times in five, though small ones can be far off."}, "notes": ["The gradients are for atoms at rest. Vzz is the tensor's principal value of largest size. A coupling is the size of eQVzz/h, for the isotope's tabulated quadrupole moment Q (Stone, IAEA, INDC(NDS)-0833, 2021). A site's number counts its element's sites in the structure's order. The gradients are calculated with harder PAW data than usual, which can change the gradients at elements other than Np by about a tenth.", "Spin–orbit coupling is left out, which can move the gradients at and beside Np. In our tests it moved some heavy elements' by next to nothing, and Bi's in Bi₂Se₃ by over half.", "Our tests had no ²H. Where water or a CH₃, NH₃ or NH₄ group turns, a measured coupling is an average, and can be far smaller.", "The remaining notes are on the crystal's structure and ground state.", "Where empty 5f levels set the gap, that in r²SCAN can be far narrower than a hybrid functional's, and we haven't tested it against measurement.", "With spin–orbit coupling a gap in r²SCAN is usually too narrow, so it needn't be nearer the real one than the gap without."], "caution": "Some of these results are doubtful; see the notes after them.", "structure": {"cell": {"a": 5.108, "b": 5.291, "c": 5.906, "alpha": 63.22, "beta": 67.24, "gamma": 63.58}, "sites": [["Y", "1a", 0, 0, 0], ["Np", "1h", 0.5, 0.5, 0.5], ["O", "2i", 0.0764, 0.7502, 0.7461], ["O", "2i", 0.2762, 0.5763, 0.2701], ["O", "2i", 0.4037, 0.1428, 0.721], ["H", "2i", 0.1009, 0.2575, 0.2708]], "relaxed_in": "r²SCAN", "starting_structure": "a calculated one from the Alexandria database"}, "values": {"sites": {"Y": {"Vzz_1e21_V_per_m2": -7.22, "asymmetry": 0.88}, "Np": {"Vzz_1e21_V_per_m2": -63.9, "asymmetry": 0.38, "Vzz_axis": "at 84° to its shortest bond (to O)"}, "O1": {"Vzz_1e21_V_per_m2": 11.3, "asymmetry": 0.49, "isotope": "17O", "quadrupole_coupling_size_MHz": 7.0, "highest_NQR_line_MHz": 2.01}, "O2": {"Vzz_1e21_V_per_m2": 4.16, "asymmetry": 0.61, "isotope": "17O", "quadrupole_coupling_size_MHz": 2.57, "highest_NQR_line_MHz": 0.726}, "O3": {"Vzz_1e21_V_per_m2": 4.06, "asymmetry": 0.51, "isotope": "17O", "quadrupole_coupling_size_MHz": 2.51, "highest_NQR_line_MHz": 0.721}, "H": {"Vzz_1e21_V_per_m2": 4.04, "asymmetry": 0.05, "isotope": "2H", "quadrupole_coupling_size_MHz": 0.279, "highest_NQR_line_MHz": 0.213}}}, "ground_state": {"method": "r²SCAN", "program": "dft", "energy_above_hull_meV_per_atom": 41, "magnetic_order": "none"}, "notes_on_the_results": {"notes": ["Where the asymmetry is near 1, Vzz's sign and axis say little."]}, "run_times": {"this_property": ["r²SCAN single point with electric field gradients (10 atoms, 336 k-points, 800 eV cutoff): 25 s on 16 vCPUs (Intel Xeon)."]}}